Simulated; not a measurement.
{"formula": "ZrCu4In", "space_group": "F-43m", "property": "orbital make-up of the electronic states", "method": {"name": "r²SCAN, with Löwdin's projections of the states", "program": "our DFT code", "known_error": "In our tests on 61 crystals, our DFT code and VASP agreed within 0.05 eV on a centre and 1 point on a share nine times in ten, but another choice of orbitals often changes a share by 10 to 60% of itself, and typically moves a centre by 0.1 eV, or by 0.3 for an early metal's d and 0.7 for a metal's p."}, "notes": ["Our DFT code projects the states on free atoms' orbitals, made orthogonal by Löwdin's method, and our own script averages over energy, so counts and shares are approximate.", "A shell's centre is the mean energy of the middle 80% of its filled states, over all its element's atoms, and its marks are the means around their 10% and 90% points. Its count includes its share of the bonds, so a formally empty shell has one too.", "Energies are from the Fermi level, and states are counted down to −12 eV, or −17 for Zr 4d, In 5s and In 5p. A shell may have gaps between its marks, so its centre is a mean and needn't be a level. Weight in a distant band can pull a mark far out, and the centre too.", "Densities of states are of both spins, and are converged to about 5%, except beside narrow peaks and in dips. Those at the Fermi level are averaged over about 0.1 eV, so beside a steep edge they take in its tail.", "The rest of the states lies in shells that aren't named, such as most elements' outer s, or in no orbital, as between the atoms. Most metals' empty p shells aren't projected on, so their neighbours' counts and shares take in part of that weight.", "These states are calculated without spin–orbit coupling, which would split In 5p."], "structure": {"cell": {"a": 7.041}, "sites": [["Zr", "4a", 0, 0, 0], ["Cu", "16e", 0.6253, 0.6253, 0.6253], ["In", "4c", 0.25, 0.25, 0.25]], "relaxed_in": "r²SCAN", "starting_structure": "a calculated one from the Alexandria database"}, "values": {"filled_shells": {"Zr 4d": {"electrons_per_atom": 3.3, "centre_eV": -2.97, "lower_mark_eV": -6.2, "upper_mark_eV": -0.3}, "Cu 3d": {"electrons_per_atom": 9.7, "centre_eV": -3.8, "lower_mark_eV": -5.0, "upper_mark_eV": -2.6}, "In 5s": {"electrons_per_atom": 1.2, "centre_eV": -7.11, "lower_mark_eV": -9.1, "upper_mark_eV": -2.8}, "In 5p": {"electrons_per_atom": 2.8, "centre_eV": -3.73, "lower_mark_eV": -6.9, "upper_mark_eV": -1.2}}, "states_at_the_fermi_level_per_eV_per_atom": 0.53, "mean_states_per_eV_per_atom_in_ranges_from_the_fermi_level": {"−1.5 to 0 eV": 0.33, "−0.3 to 0 eV": 0.36, "0 to 0.3 eV": 0.9, "0 to 1.5 eV": 0.77}, "shares_at_the_fermi_level_percent": {"Zr 4d": 54, "Cu 3d": 16, "In 5p": 4, "In 5s": 1, "the rest": 26}, "states_at_the_fermi_level_per_eV_per_atom_of_its_element": {"Zr 4d": 1.72, "Cu 3d": 0.12, "In 5s": 0.02, "In 5p": 0.13}}, "ground_state": {"method": "r²SCAN", "program": "our DFT code", "energy_above_hull_meV_per_atom": 27, "magnetic_order": "none"}, "notes_on_the_results": {"notes": ["Within 1.5 eV of the Fermi level the density of states, per eV and atom and averaged over about 0.1 eV, is highest (1.08) at +0.90 eV. It stays above half of that from +0.68 to +1.38 eV. Within 1.5 eV of the Fermi level it is lowest (0.056) at −0.75 eV."]}, "run_times": {"this_property": ["Our DFT code, r²SCAN single point with density of states (6 atoms, 9×9×9 k-mesh, 16×16×16 k-mesh for the density of states): 28 s on 4 vCPUs (AMD EPYC)."]}}